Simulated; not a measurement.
{"formula": "Sr3Fe2ZrO9", "space_group": "P-3m1", "property": "optical response and colour of a metal", "method": {"name": "r²SCAN+U (U = 2.5 eV on Fe)", "program": "dft", "known_error": "In our tests on 21 metals, its reflectance near 633 nm missed the measured one by 4 percentage points in the median, but by 19 to 28 in copper, TiN and AuAl₂, and in an earlier test by 38 in VN."}, "notes": ["The spectrum is that of independent particles, without local fields or spin–orbit coupling. The free electrons' damping isn't calculated, but taken as 0.1 eV. The transitions between bands are smeared by 0.1 eV, and their lifetimes, which would smooth peaks and dips, are left out.", "A reflectance is a flat surface's at normal incidence, and the colour is that of its mirror reflection in daylight. They and ε are means over polarisations. The film is free-standing and has that mean ε, and the sunlight is AM1.5G. The sphere is far smaller than the wavelength, and a value for a range is a mean over photon energy. The dip is the lowest clear local minimum from 390 to 750 nm, and its place is only rough.", "These are the figures of the magnetic order that is given, and can change much with that order. The plasma energy and colour can be far off if the moments are false.", "The remaining notes are on the crystal's structure and ground state.", "r²SCAN+U can choose the wrong magnetic order, or give one to a crystal that really has none."], "caution": "Some of these results are doubtful; see the notes after them.", "structure": {"cell": {"a": 5.574, "c": 6.845}, "sites": [["Sr", "1a", 0, 0, 0], ["Sr", "2d", "1/3", "2/3", 0.3203], ["Fe", "2d", "1/3", "2/3", 0.8379], ["Zr", "1b", 0, 0, 0.5], ["O", "3e", 0.5, 0, 0], ["O", "6i", 0.1719, 0.8281, 0.6766]], "relaxed_in": "r²SCAN+U (U = 2.5 eV on Fe)", "starting_structure": "a calculated one from the Alexandria database"}, "values": {"unscreened_plasma_energy_of_free_electrons_eV": null, "polarisation_of_plasmon_and_onset": "none, as they are those of the mean ε", "lowest_plasmon_eV": null, "interband_onset_eV": null, "reflectance_percent": {"450 nm": 19, "550 nm": 10, "633 nm": 15, "650 nm": 17}, "permittivity_at_633_nm": {"ε1": 1.9, "ε2": 2.8}, "dip_in_reflectance": {"wavelength_nm": 550, "reflectance_percent": 10}, "interband_ε2": {"0.5 eV": 12, "0.75 eV": 6.8, "1 eV": 8.5, "1.25 eV": 9.1, "1.5 eV": 5.3, "2 eV": 2.6, "3 eV": 4.3, "5 eV": 1.4}, "colour_CIELAB": {"L*": 42, "a*": 11, "b*": -15, "C*": 19}, "sunlight_absorbed_by_an_opaque_piece_percent": 74, "daylight_through_a_10_nm_film_percent": 81, "width_of_hyperbolic_range_eV": 0.0, "absorption_of_a_small_sphere_in_water_um2_per_um3": {"400 to 700 nm": 11, "700 to 1350 nm": 13}, "mean_interband_ε2_from_800_to_2500_nm": 8.0}, "ground_state": {"method": "r²SCAN+U", "program": "dft", "energy_above_hull_meV_per_atom": 29, "magnetic_order": "ferromagnetic"}, "notes_on_the_results": {"notes": ["In this method it is a semimetal, whose few free carriers depend on how the Fermi level is smeared. Their plasma energy comes out about 1.4 eV (1.5 across c and 1.3 along c), which is too rough to count as a value, and the plasmon gets none either.", "Up to 8 eV, the mean ε₂ of the transitions between bands has local peaks of 12 at 1.1 eV, 5.9 at 3.4 eV and 4.4 at 6.8 eV. It is already over 1 at 0.3 eV, the lowest energy that is looked at, so no onset is given.", "Between 0.5 and 5 eV, a small sphere of it in water absorbs with its most prominent peak at 3.82 eV, where its cross-section for each volume is 46 μm² per μm³ and ε is 0.48 + 3.9i for the polarisation that absorbs most. The sphere's plasmon needs ε₁ near −3.5 and a small ε₂.", "From 0.46 eV to 0.66 eV, ε₁ is negative for one polarisation and positive for another. But to count as hyperbolic it has to be larger in size than ε₂ in both, and no such range is 0.05 eV wide. Within that stretch it comes nearest at 0.59 eV, where ε is −3.7 + 9.3i across c and 2.8 + 7.8i along c.", "The remaining notes are on the crystal's structure and ground state.", "The Fe ions lie on a symmetry axis and, by a rough count from the net moment, may have their d level partly filled, and no run started from a Jahn–Teller distortion that alternates from ion to ion. So r²SCAN+U could have missed a gap that needs such a distortion, or an order of the orbitals or charges.", "The crystal comes out as a metal with its U, which suits insulators: a U favours moments, and an order of charges or orbitals that would open a gap can be missed."]}, "run_times": {"this_property": ["r²SCAN+U single point with independent-particle optics (15 atoms, 486 k-points, 89 empty bands, spin-polarised): 69 min on 16 vCPUs (AMD EPYC)."]}}